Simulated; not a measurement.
{"formula": "CsYbSe2", "space_group": "P6_3/mmc", "property": "magnetic ground state among collinear orders", "method": {"name": "r²SCAN+rVV10", "program": "dft", "known_error": "On compounds of Ce, Yb and the actinides in our tests, it told rightly whether a magnet has a net moment or is an antiferromagnet in 29 of 41, and gave moments to 30 of 43 that have no magnetic order."}, "notes": ["The moments are spins alone, and a site's is that within a sphere whose radius is about 0.4 of its atom's shortest bond.", "The values with spin–orbit coupling rest on a further run, with no atom moved and the spins started along c. All the others leave it out.", "r²SCAN binds trivalent Yb too weakly, by about 0.6 eV for each Yb atom beyond its usual error, and divalent YbCl₂ by 0.4, in our tests against measurement. It also puts Yb's filled 4f levels too high, which narrows the gap of a compound of divalent Yb or closes it.", "r²SCAN+rVV10 can give a metal moments that are too large, or that the real one lacks, and can choose the wrong order."], "caution": "Some of these results are doubtful; see the notes after them.", "values": {"magnetic_order": "antiferromagnetic", "kind_of_order_is_decided_in_this_method": true, "net_moment_μB_per_formula_unit": 0.0, "site_moments_μB": {"Yb": [0.68, -0.68]}, "with_spin_orbit": {"sizes_of_spin_moments_μB": {"Yb": 0.61}}, "without_it_on_the_same_k_points": {"sizes_of_spin_moments_μB": {"Yb": 0.68}}, "list_of_orders": [{"order": "spins opposed in 2/3 of the Yb–Yb pairs at 4.20 Å, 1/3 at 7.27 Å and none at 8.22 Å", "energy_meV_per_magnetic_atom": -8.8}, {"order": "the ground state's order (spins opposed in 2/3 of the Yb–Yb pairs at 4.20 Å, 2/3 at 7.27 Å and all at 8.22 Å)", "energy_meV_per_magnetic_atom": -7.5}, {"order": "spins opposed in 2/3 of the Yb–Yb pairs at 4.20 Å, 2/3 at 7.27 Å and half at 8.22 Å", "energy_meV_per_magnetic_atom": -7.4}, {"order": "spins opposed in 2/3 of the Yb–Yb pairs at 4.20 Å, 2/3 at 7.27 Å and none at 8.22 Å", "energy_meV_per_magnetic_atom": -7.4}, {"order": "parallel spins", "energy_meV_per_magnetic_atom": 0}]}, "structure": {"cell": {"a": 4.2, "c": 16.443}, "sites": [["Cs", "2c", "1/3", "2/3", 0.25], ["Yb", "2a", 0, 0, 0], ["Se", "4f", "1/3", "2/3", 0.5915]], "relaxed_in": "r²SCAN+rVV10", "starting_structure": "a measured one from the Crystallography Open Database"}, "measured": ["Measurements find no magnetic order, down to 0.4 K, by magnetisation and heat capacity, on a single crystal (Xing et al., arXiv:1911.12286, 2019)."], "ground_state": {"method": "r²SCAN+rVV10", "program": "dft", "energy_above_hull_meV_per_atom": 1}, "notes_on_the_results": {"notes": ["By their coarse meshes of k-points, the list's energies can be several meV off.", "Spins are opposed in 2/3 of the Yb–Yb pairs at 4.20 Å. The spins form alternating (102) layers, 3.3 Å apart.", "This is the lowest state found from 12 collinear starts. The list's distances and energies, per Yb, are from rougher runs with fewer k-points, on the structure relaxed from parallel spins. With the full k-points, and relaxed only where that promised a gain, this state lies 9.5 meV per Yb below parallel spins. Relaxing this order promised next to no gain, so its structure is the one to which the parallel start relaxed. The order that is lowest in the list ends 0.7 meV per Yb above this one. The list leaves out further states, from −0.5 up.", "With an open 4f shell on Yb, the crystal may really have a gap: in our tests r²SCAN left none in NaYbS₂, to which HSE06 gave 2.2 eV."]}}